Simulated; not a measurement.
{"formula": "BaPtCuAl", "space_group": "R3m", "property": "plasma frequency and Fermi velocity", "method": {"name": "r²SCAN", "program": "The DFT code and BoltzTraP2 26.3.1", "known_error": "In our tests on 28 metals, its plasma frequencies missed the measured ones by 13% in the median and were mostly too high, most of all in the magnets Fe and FeSn, at 1.7 and 2.6 times the measured."}, "notes": ["BoltzTraP2 interpolated the bands from 264 irreducible k-points. The sums over the Fermi surface are at 300 K, without spin–orbit coupling. The plasma frequency is Drude's, unscreened. All electrons are taken to have one mean free path λ, which isn't calculated. Correlations that make electrons heavier are left out."], "structure": {"cell": {"a": 4.364, "c": 17.084}, "sites": [["Ba", "3a", 0, 0, 0], ["Pt", "3a", 0, 0, 0.1918], ["Cu", "3a", 0, 0, 0.8133], ["Al", "3a", 0, 0, 0.5084]], "relaxed_in": "r²SCAN", "starting_structure": "a calculated one from the Alexandria database"}, "values": {"plasma_frequency_eV": 4.92, "rms_fermi_velocity_1e5_m_per_s": 6.03, "resistivity_times_mean_free_path_1e-16_ohm_m2": 14.0, "lowest_plasma_frequency_eV": 2.52, "highest_plasma_frequency_eV": 5.76, "resistivity_times_mean_free_path_along_best_axis_1e-16_ohm_m2": 10.9, "resistivity_times_mean_free_path_along_worst_axis_1e-16_ohm_m2": 33.7}, "ground_state": {"method": "r²SCAN", "program": "dft", "energy_above_hull_meV_per_atom": 26, "magnetic_order": "none"}, "notes_on_the_results": {"notes": ["The plasma frequency is 5.76 eV in the ab plane and 2.52 along c, with a root mean square of 4.92. On their own k-mesh, these sums have 0.60 states per eV and atom at the Fermi level.", "The resistivity times λ is 10.9 × 10⁻¹⁶ Ω m² in the ab plane and 33.7 along c, with a harmonic mean of 14.0."]}, "run_times": {"this_property": ["r²SCAN single point with band energies, 3 runs (4 atoms, 500 k-points): from 16 s (bands at 98 k-points) to 26 s (bands at 320 k-points) on 4 vCPUs (AMD EPYC), summing to 59 s.", "BoltzTraP2, band interpolation and Boltzmann transport, 2 runs (4 atoms, 2 bands): 9 s (264 irreducible k-points) and 10 s (98 irreducible k-points) on 4 vCPUs (AMD EPYC).", "Together these used 5.2 vCPU-minutes."]}}